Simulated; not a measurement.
{"formula": "Mg2ZrTi", "space_group": "P4mm", "property": "plasma frequency and Fermi velocity", "method": {"name": "r²SCAN", "program": "The DFT code and BoltzTraP2 26.3.1", "known_error": "In our tests on 28 metals, its plasma frequencies missed the measured ones by 13% in the median and were mostly too high, most of all in the magnets Fe and FeSn, at 1.7 and 2.6 times the measured."}, "notes": ["BoltzTraP2 interpolated the bands from 576 irreducible k-points. The sums over the Fermi surface are at 300 K, without spin–orbit coupling. The plasma frequency is Drude's, unscreened. All electrons are taken to have one mean free path λ, which isn't calculated. Correlations that make electrons heavier are left out.", "These are the figures of the magnetic order that is given, and can change much with that order."], "caution": "The crystal's structure or ground state is in some doubt; see the notes after the results.", "structure": {"cell": {"a": 2.989, "c": 9.547}, "sites": [["Mg", "1a", 0, 0, 0], ["Mg", "1b", 0.5, 0.5, 0.2584], ["Zr", "1a", 0, 0, 0.5293], ["Ti", "1b", 0.5, 0.5, 0.7489]], "relaxed_in": "r²SCAN", "starting_structure": "a calculated one from the Alexandria database"}, "values": {"plasma_frequency_eV": 3.71, "rms_fermi_velocity_1e5_m_per_s": 4.58, "resistivity_times_mean_free_path_1e-16_ohm_m2": 19.0, "lowest_plasma_frequency_eV": 2.81, "highest_plasma_frequency_eV": 4.08, "resistivity_times_mean_free_path_along_best_axis_1e-16_ohm_m2": 15.1, "resistivity_times_mean_free_path_along_worst_axis_1e-16_ohm_m2": 39.3, "spin_polarisation_of_current_percent": 4}, "ground_state": {"method": "r²SCAN", "program": "dft", "energy_above_hull_meV_per_atom": 36, "magnetic_order": "ferromagnetic", "kind_of_order_is_decided_in_this_method": false}, "notes_on_the_results": {"notes": ["The plasma frequency is 4.08 eV in the ab plane and 2.81 along c, with a root mean square of 3.71.", "The resistivity times λ is 15.1 × 10⁻¹⁶ Ω m² in the ab plane and 39.3 along c, with a harmonic mean of 19.0.", "The mean plasma frequency is 2.67 eV for the majority spin and 2.57 eV for the minority spin, which add in squares. In these sums the two spins have 0.32 and 0.22 states per eV and atom, with root-mean-square velocities of 4.29 and 4.98 × 10⁵ m/s. With one relaxation time, the current's spin polarisation is 4%, in favour of the majority spin.", "The remaining notes are on the crystal's structure and ground state.", "The magnetic order is undecided, since the lowest states are too close to rank with confidence. DFT often gives a metal weak moments that the real one lacks, so this one's may not be real."]}, "run_times": {"this_property": ["r²SCAN single point with band energies, 5 runs (4 atoms, 2,592 k-points, spin-polarised): from 17 s (bands at 98 k-points) to 25 s (bands at 320 k-points) on 16 vCPUs (AMD EPYC), summing to 1.8 min.", "BoltzTraP2, band interpolation and Boltzmann transport, 3 runs (4 atoms, 8 bands): from 10 s (98 irreducible k-points) to 15 s (576 irreducible k-points) on 4 vCPUs (AMD EPYC), summing to 35 s.", "Together these used 30 vCPU-minutes."]}}